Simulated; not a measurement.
{"formula": "Ta5Ge3", "space_group": "I4/mcm", "property": "vacancy", "of": {"defect": "Ta vacancy", "site": ["Ta", "4c", 0, 0, 0], "charge": 0}, "method": {"name": "r²SCAN supercell, relaxed in a fixed cell", "program": "dft", "known_error": "In 25 pure metals the vacancy's energy was 0.3 eV from the measured one on average and up to 1.1 eV off; no alloy or metallic compound was checked, and of magnetic compounds only two oxides, whose O vacancies were 0.3 and 0.9 eV too high."}, "notes": ["It is in a supercell of 64 atoms that repeats every 9.4 Å.", "In the compound the chemical potential of Ta is at most its element's, and wherever it is lower, the vacancy costs less by as much.", "An element's sites are numbered in the order in which the structure lists them.", "The values leave out spin–orbit coupling."], "values": {"formation_energy_with_its_atom_put_in_its_element_eV": 1.43, "the_same_with_no_atom_moved_eV": 2.4, "element_as": "bcc Ta (space group Im-3m)", "change_of_net_moment_muB": 0.0}, "structure": {"cell": {"a": 6.627, "c": 12.023}, "sites": [["Ta", "4c", 0, 0, 0], ["Ta", "16l", 0.1608, 0.6608, 0.1539], ["Ge", "4a", 0, 0, 0.25], ["Ge", "8h", 0.364, 0.864, 0]], "relaxed_in": "r²SCAN", "starting_structure": "a calculated one from the Materials Project"}, "ground_state": {"method": "r²SCAN", "program": "dft", "energy_above_hull_meV_per_atom": 0, "magnetic_order": "none"}, "notes_on_the_results": {"notes": ["Of the sites that DFT relaxed, the cheapest is Ta1.", "Relaxing moves the nearest atoms: 6 Ge by up to 0.26 Å inwards.", "A learned potential (PET-OMat) gave DFT its first guesses, and found no other low minimum by pushing the atoms around this vacancy. Also relaxed: Ta2, 0.49 eV higher (its largest move is Ge's 0.30 Å). That comparison is only on the relaxation's coarser k-points."]}, "run_times": {"this_property": ["The learned potential PET-OMat, relaxations of a supercell with a vacancy (63 atoms, 2 defect positions): 29 s on 16 vCPUs (AMD EPYC).", "r²SCAN relaxation in a fixed cell, 4 runs (3×3×3 k-mesh): from 23 s (64 atoms, 4 steps) to 2.1 min (63 atoms, 6 steps) on 16 vCPUs (AMD EPYC), summing to 5.4 min.", "r²SCAN single point, 10 runs: from 13 s (16 atoms, 600 k-points) to 2.7 min (63 atoms, 3×3×3 k-mesh, spin-polarised) on 16 vCPUs (AMD EPYC), summing to 14 min.", "r²SCAN single point (16 atoms, 108 k-points): 20 s on 4 vCPUs (AMD EPYC).", "Together these used 5.3 vCPU-hours.", "Its runs, timed or not, include those on the perfect crystal, but not any shared ones behind its element's energy."]}}